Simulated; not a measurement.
{"formula": "Cs3Cd2PuCl9", "space_group": "P-3m1", "property": "relaxed structure and formation energy", "method": {"name": "r²SCAN+rVV10", "program": "dft", "known_error": "On compounds of Pa to Cm in our tests, with or without rVV10, it missed over 50 measured formation enthalpies by 0.07 to 0.08 eV per atom and 147 volumes by 2.2% on average."}, "notes": ["A learned potential took the relaxation's first steps, and DFT finished it. No distortion of lower symmetry was looked for, except any that an order of spins or orbitals brings, so the crystal may be unstable against one.", "The values with spin–orbit coupling rest on a further run, with no atom moved and the spins started along c. All the others leave it out. With Pa to Cm we haven't tested the coupling's effect on the formation energy against measurement, and it can differ much between functionals and between programs.", "The hull is built from a list of measured and predicted phases of these elements, in the same method. Most of those were relaxed by a learned potential and then loosely by DFT, which in a few left the potential's cell as it was.", "In our tests the cohesive energies of Th to Cm missed by up to 1 eV per atom.", "The density takes Pu's mass number as 244.", "A label such as Cs1 counts that element's sites, in the structure's order.", "The formation energy is relative to bcc Cs, hcp Cd, distorted δ-Pu (not its usual form, antiferromagnetic in r²SCAN+rVV10, unlike the real metal) and Cl₂ molecules.", "Our list of phases has no other structure of this formula, so none was compared.", "A partly filled 5f shell has several states in r²SCAN, and a calculation can end in one that is up to 0.1 eV per atom above the lowest, with another gap and another ranking of the magnetic orders. In our tests, r²SCAN's volumes for metals with moments on plutonium ran from 6% too small to 10% too large. In our tests, r²SCAN put plutonium's dihalides, Pu₂Cl₅ and Pu₂Br₅ 50 to 150 meV per atom below mixtures of the metal and the trihalide. That is doubtful, since a study of the phase diagram of Pu and PuCl₃ found no lower chloride (Los Alamos report LADC-5728).", "The moments on plutonium are the spins alone, without the orbital moment, which opposes the spin and is usually as large or larger. The real moments on plutonium, and their order, may be quite different, and in many such metals they vanish. With five 5f electrons plutonium's real moment is about 1 μB at most, and with six it is zero, so a larger spin here doesn't mean a larger real moment.", "Plutonium has no stable isotope, so this crystal is radioactive.", "Without a U, r²SCAN+rVV10 can turn an insulating oxide or halide with moments into a metal.", "r²SCAN+rVV10 can give a metal moments that are too large, or that the real one lacks, and can choose the wrong order."], "caution": "Some of these results are doubtful; see the notes after them.", "structure": {"cell": {"a": 7.589, "c": 9.281}, "sites": [["Cs", "1a", 0, 0, 0], ["Cs", "2d", "1/3", "2/3", 0.3224], ["Cd", "2d", "1/3", "2/3", 0.8448], ["Pu", "1b", 0, 0, 0.5], ["Cl", "3e", 0.5, 0, 0], ["Cl", "6i", 0.1716, 0.8284, 0.6691]], "relaxed_in": "r²SCAN+rVV10", "before_relaxation": {"source": "a calculated one from the Alexandria database", "space_group": "P-3m1", "cell": {"a": 7.734, "c": 9.483}, "sites": [["Cs", "1a", 0, 0, 0], ["Cs", "2d", "1/3", "2/3", 0.3192], ["Cd", "2d", "1/3", "2/3", 0.844], ["Pu", "1b", 0, 0, 0.5], ["Cl", "3e", 0.5, 0, 0], ["Cl", "6i", 0.1685, 0.8315, 0.6668]]}}, "values": {"formation_energy_eV_per_atom": -2.027, "energy_above_hull_meV_per_atom": 59, "cohesive_energy_eV_per_atom": 3.39, "band_gap_eV": 0.0, "states_at_fermi_level_per_eV_per_atom": 0.27, "unenhanced_sommerfeld_coefficient_mJ_per_K2_per_mol_of_atoms": 0.63, "density_g_per_cm3": 4.26, "volume_Å3_per_atom": 30.86, "magnetic_order": "antiferromagnetic", "kind_of_order_is_decided_in_this_method": false, "net_moment_μB_per_formula_unit": 0.0, "formation_energy_with_spin_orbit_eV_per_atom": -2.012, "band_gap_with_spin_orbit_eV": 0.0, "states_at_fermi_level_with_spin_orbit_per_eV_per_atom": 0.3, "dimensions_of_bonding": 3, "is_polar": false, "nearest_neighbours_Å": {"Cd–Cl": 2.62, "Pu–Cl": 2.75, "Cs–Cl": 3.71}, "neighbours": {"Cs1": "12 Cl (6 at 3.79 and 6 at 3.81 Å) [CsCl₁₂ cuboctahedron]", "Cs2": "12 Cl (3 at 3.71, 6 at 3.80 and 3 at 3.86 Å) [CsCl₁₂ cuboctahedron]", "Cd": "6 Cl (3 at 2.62 and 3 at 2.68 Å) [CdCl₆ octahedron]", "Pu": "6 Cl at 2.75 Å [PuCl₆ octahedron]", "Cl1": "2 Cd at 2.62 Å (180° apart) and 4 Cs (2 at 3.71 and 2 at 3.79 Å)", "Cl2": "1 Cd at 2.68 Å, 1 Pu at 2.75 Å and 4 Cs (2 at 3.80, 1 at 3.81 and 1 at 3.86 Å)"}, "lowest_mixture_of_other_formulas": [{"formula": "CsCdCl3", "space_group": "P6_3/mmc", "share_of_atoms": 0.5, "formation_energy_eV_per_atom": -1.864, "structure_is_from": "the Materials Project"}, {"formula": "Cs3PuCl6", "space_group": "C2/c", "share_of_atoms": 0.333, "formation_energy_eV_per_atom": -2.456, "structure_is_by_analogy": true}, {"formula": "PuCl3", "space_group": "P6_3/m", "share_of_atoms": 0.133, "formation_energy_eV_per_atom": -2.514, "structure_is_from": "the Materials Project"}, {"formula": "Cd", "share_of_atoms": 0.033}], "energy_above_that_mixture_meV_per_atom": 59}, "notes_on_the_results": {"notes": ["The states at the Fermi level are averaged over about 0.1 eV. Its bands overlap so little that this average may be what gives it most of them, so they and the Sommerfeld coefficient are only rough.", "Through its 6 Cl, Cd shares corners with 3 Cd (Cd–Cl–Cd 180°) and 3 Pu. Through its 6 Cl, Pu shares corners with 6 Cd. That count leaves out Cs.", "The magnetic order is undecided, since the lowest states are too close to rank with confidence.", "In its magnetic order, a distortion shifts atoms by up to 0.02 Å, which is averaged out in the structure that is given.", "Any gap is under 0.05 eV, as the valence and conduction bands touch or nearly do. DFT can miss strong correlation in the 5f bands of plutonium, so the real states at the Fermi level may be quite different.", "With spin–orbit coupling it has no gap, as the valence and conduction bands overlap by at least 0.02 eV. Without it there is none, as they touch."]}, "run_times": {"relaxation_and_ground_state": ["The learned potential PET-OMat, first guess at the structure, which DFT may not use (15 atoms): 10 s on 4 vCPUs (Intel Xeon).", "r²SCAN+rVV10 single point, 2 runs (15 atoms, spin-polarised): 73 s (48 k-points, light settings) and 2.3 min (18 k-points) on 4 vCPUs (Intel Xeon).", "r²SCAN+rVV10 single point, 9 runs (spin-polarised): from 32 s (15 atoms, 72 k-points, light settings) to 3.2 min (30 atoms, 96 k-points) on 16 vCPUs (Intel Xeon), summing to 13 min.", "r²SCAN+rVV10 single point (30 atoms, 96 k-points, spin-polarised): 17 min on 32 vCPUs (Intel Xeon).", "r²SCAN+rVV10 relaxation, 6 runs (spin-polarised): from 2.1 min (15 atoms, 100 k-points, 5 steps) to 19 min (30 atoms, 48 k-points, 7 steps) on 16 vCPUs (Intel Xeon), summing to 61 min.", "r²SCAN+rVV10 single point, with its SCF unconverged (30 atoms, 96 k-points, spin-polarised): 26 min on 16 vCPUs (Intel Xeon).", "r²SCAN+rVV10 single point with band energies, 3 runs (30 atoms, 96 k-points, spin-polarised): from 4.0 min (bands at 10 k-points) to 8.0 min (bands at 94 k-points) on 16 vCPUs (Intel Xeon), summing to 19 min.", "r²SCAN+rVV10 single point with density of states (30 atoms, 24 k-points, 192-point k-mesh for the density of states, spin-polarised): 2.5 min on 16 vCPUs (Intel Xeon).", "r²SCAN+rVV10+SOC single point with density of states (30 atoms, 24 k-points, 192-point k-mesh for the density of states): 47 min on 16 vCPUs (Intel Xeon).", "r²SCAN+rVV10+SOC single point with band energies (30 atoms, 24 k-points, bands at 15 k-points): 32 min on 16 vCPUs (Intel Xeon).", "Together these used 63 vCPU-hours."]}}